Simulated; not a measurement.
{"formula": "Mn3Be2Si4", "space_group": "C2/c", "property": "magnetic ground state among collinear orders", "method": {"name": "r²SCAN", "program": "dft", "known_error": "On metals of V to Ni other than oxides and halides in our tests, it told rightly whether a magnet has a net moment or is an antiferromagnet in 82 of 96, made strong magnets' net moments 14% too large on average, and gave moments to 13 of 22 that have no magnetic order. Its competing phases and elements may have used any of our builds. Put on one zero, their energies agreed within 0.13 meV per atom in nine of ten, but about one magnetic run in fifty ended in another state."}, "notes": ["The moments are spins alone, and a site's is that within a sphere whose radius is about 0.4 of its atom's shortest bond.", "A label such as Mn1 counts that element's sites, in the structure's order.", "r²SCAN can give a metal moments that are too large, or that the real one lacks, and can choose the wrong order."], "caution": "Some of these results are doubtful; see the notes after them.", "values": {"magnetic_order": "ferrimagnetic", "kind_of_order_is_decided_in_this_method": false, "net_moment_μB_per_formula_unit": 1.0, "magnetisation_T": 0.12, "site_moments_μB": {"Mn1": [1.54, 0.73], "Mn2": [0.56, -0.48], "Be": -0.04}, "spin_polarisation_at_fermi_level_percent": -100, "whole_band_gap_of_the_insulating_spin_eV": 0.97, "list_of_orders": [{"order": "parallel spins on Mn1 with Mn2 opposed", "energy_meV_per_magnetic_atom": -0.4}, {"order": "parallel spins (1.2 μB on only 1/3 of the Mn)", "energy_meV_per_magnetic_atom": 0}, {"order": "spins opposed in none of the Mn1–Mn1 pairs at 2.89 Å, all of the Mn2–Mn2 pairs at 2.89 Å, all of the Mn1–Mn2 pairs at 2.92 Å and half of the Mn1–Mn1 pairs at 6.00 Å", "energy_meV_per_magnetic_atom": 1.3}, {"order": "spins opposed in all of the Mn1–Mn1 pairs at 2.89 Å, all of the Mn2–Mn2 pairs at 2.89 Å, all of the Mn1–Mn2 pairs at 2.92 Å and all of the Mn1–Mn1 pairs at 6.00 Å (0.6 to 1.4 μB on Mn)", "energy_meV_per_magnetic_atom": 50}]}, "structure": {"cell": {"a": 11.334, "b": 7.925, "c": 4.263, "beta": 101.16}, "sites": [["Mn", "4e", 0, 0.1233, 0.25], ["Mn", "8f", 0.1644, 0.3761, 0.0834], ["Be", "8f", 0.1044, 0.1251, 0.8073], ["Si", "8f", 0.0586, 0.3672, 0.5354], ["Si", "8f", 0.2132, 0.1189, 0.3535]], "relaxed_in": "r²SCAN", "starting_structure": "a calculated one from the Alexandria database"}, "ground_state": {"method": "r²SCAN", "program": "dft", "energy_above_hull_meV_per_atom": 47}, "notes_on_the_results": {"notes": ["By their coarse meshes of k-points, the list's energies can be several meV off.", "The polarisation is averaged over about 0.1 eV, and is negative since it favours the minority spin.", "The magnetic order is undecided, since the lowest states are too close to rank with confidence. One of them has opposed spins and no net moment, and the values are for another.", "This is the lowest state found from 29 collinear starts. The list's distances and energies, per magnetic atom, are from rougher runs with fewer k-points, on the structure relaxed from parallel spins. With the two compared states relaxed and with the full k-points, the best other state whose large spins aren't parallel lies 1.1 meV per magnetic atom higher. The list leaves out further states, from +3.4 up. The atoms that count as magnetic here are 2/3 of the Mn.", "It is a half-metal, with its gap in the majority spin."]}}